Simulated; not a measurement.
{"formula": "K2NaCaBr5", "space_group": "Cmc2_1", "property": "electric field gradients and quadrupole couplings", "method": {"name": "r²SCAN+rVV10", "program": "dft", "known_error": "In our tests on 74 crystals, 83 quadrupole couplings of various elements lay typically 10% from the measured ones, and within 25% four times in five, though small ones can be far off."}, "notes": ["The gradients are for atoms at rest. Vzz is the tensor's principal value of largest size. A coupling is the size of eQVzz/h, for the isotope's tabulated quadrupole moment Q (Stone, IAEA, INDC(NDS)-0833, 2021). A site's number counts its element's sites in the structure's order.", "The remaining notes are on the crystal's structure and ground state.", "The gap of a halide in r²SCAN+rVV10 is typically 25 to 35% too narrow, by our tests."], "caution": "Some of these results are doubtful; see the notes after them.", "values": {"sites": {"K1": {"Vzz_1e21_V_per_m2": -1.5, "asymmetry": 0.62, "isotope": "39K", "quadrupole_coupling_size_MHz": 2.19, "highest_NQR_line_MHz": 1.16}, "K2": {"Vzz_1e21_V_per_m2": -0.89, "asymmetry": 0.82, "isotope": "39K", "quadrupole_coupling_size_MHz": 1.3, "highest_NQR_line_MHz": 0.719}, "Na": {"Vzz_1e21_V_per_m2": -1.01, "asymmetry": 0.82, "isotope": "23Na", "quadrupole_coupling_size_MHz": 2.54, "highest_NQR_line_MHz": 1.41}, "Ca": {"Vzz_1e21_V_per_m2": 1.18, "asymmetry": 0.92, "isotope": "43Ca", "quadrupole_coupling_size_MHz": 1.17, "highest_NQR_line_MHz": 0.227}, "Br1": {"Vzz_1e21_V_per_m2": 4.87, "asymmetry": 0.62, "Vzz_axis": "at 74° to its shortest bond (to Na)", "isotope": "79Br", "quadrupole_coupling_size_MHz": 36.3, "highest_NQR_line_MHz": 19.3}, "Br2": {"Vzz_1e21_V_per_m2": -7.11, "asymmetry": 0.66, "Vzz_axis": "towards a neighbouring K", "isotope": "79Br", "quadrupole_coupling_size_MHz": 53.1, "highest_NQR_line_MHz": 28.4}, "Br3": {"Vzz_1e21_V_per_m2": 3.76, "asymmetry": 0.67, "Vzz_axis": "along a", "isotope": "79Br", "quadrupole_coupling_size_MHz": 28.1, "highest_NQR_line_MHz": 15.1}, "Br4": {"Vzz_1e21_V_per_m2": 4.89, "asymmetry": 0.7, "Vzz_axis": "along b (along its bonds to Ca and Na)", "isotope": "79Br", "quadrupole_coupling_size_MHz": 36.5, "highest_NQR_line_MHz": 19.7}, "Br5": {"Vzz_1e21_V_per_m2": 1.42, "asymmetry": 0.99, "isotope": "79Br", "quadrupole_coupling_size_MHz": 10.6, "highest_NQR_line_MHz": 6.1}}}, "structure": {"cell": {"a": 4.36, "b": 18.463, "c": 14.3}, "sites": [["K", "4a", 0, 0.0927, 0], ["K", "4a", 0, 0.1331, 0.369], ["Na", "4a", 0, 0.4643, 0.2146], ["Ca", "4a", 0, 0.2197, 0.646], ["Br", "4a", 0, 0.0692, 0.6042], ["Br", "4a", 0, 0.2685, 1.0071], ["Br", "4a", 0, 0.3026, 0.2787], ["Br", "4a", 0, 0.3732, 0.674], ["Br", "4a", 0, 0.4956, 0.8974]], "relaxed_in": "r²SCAN+rVV10", "starting_structure": "a calculated one from the Alexandria database"}, "ground_state": {"method": "r²SCAN+rVV10", "program": "dft", "energy_above_hull_meV_per_atom": 33, "magnetic_order": "none"}, "notes_on_the_results": {"notes": ["By Löwdin's projections, Br1's p orbital along the axis of Vzz holds 1.86 electrons, and the two across it 1.90 each on average; Br2's p orbital along the axis of Vzz holds 1.91 electrons, and the two across it 1.85 each on average; Br4's p orbital along the axis of Vzz holds 1.85 electrons, and the two across it 1.91 each on average. These counts move charge from anions to cations, so they compare only between sites with like neighbours, and to about 0.03 electron. In our tests an imbalance of under 0.2 electron followed the gradient poorly.", "Where the asymmetry is near 1, Vzz's sign and axis say little."]}, "run_times": {"this_property": ["r²SCAN+rVV10 single point with electric field gradients (18 atoms, 80 k-points): 27 s on 16 vCPUs (Intel Xeon).", "r²SCAN+rVV10 single point (18 atoms, 80 k-points): 36 s on 16 vCPUs (AMD EPYC).", "Together these used 17 vCPU-minutes."]}}